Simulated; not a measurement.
{"formula": "Tl2AsHS4", "space_group": "P1", "property": "effective masses", "method": {"name": "r²SCAN+rVV10 without spin–orbit coupling or phonons, as the bare bands' conductivity masses, averaged over each edge's carriers at 300 K", "program": "The DFT code and BoltzTraP2 26.3.1", "known_error": "Without spin–orbit coupling, masses in compounds of Tl, Pb, Bi, Po or At can be far off, and in our tests on two lead chalcogenides were about four times the measured ones or more."}, "notes": ["A carrier's mass is the harmonic mean over directions.", "The distance to the next band is the least at one k-point, among the states within 0.1 eV of the edge.", "Spin–orbit coupling on its heavy atoms can change the masses markedly.", "Coordinates of k are in the reciprocal axes of the conventional cell.", "The remaining notes are on the crystal's structure and ground state.", "The gap in r²SCAN+rVV10 is typically 20 to 30% too narrow, by our tests.", "With spin–orbit coupling a gap in r²SCAN+rVV10 is usually too narrow, so it needn't be nearer the real one than the gap without."], "structure": {"cell": {"a": 6.226, "b": 6.361, "c": 6.361, "alpha": 103.77, "beta": 117.14, "gamma": 107.57}, "sites": [["Tl", "1a", 0, 0, 0], ["Tl", "1a", 0.5189, 0.189, 0.6918], ["As", "1a", 0.9898, 0.4752, 0.5166], ["H", "1a", 0.6056, 0.6307, 0.2898], ["S", "1a", 0.0953, 0.5349, 0.9073], ["S", "1a", 0.3485, 0.5533, 0.5115], ["S", "1a", 0.6357, 0.1223, 0.226], ["S", "1a", 0.8788, 0.7614, 0.4046]], "relaxed_in": "r²SCAN+rVV10", "starting_structure": "a calculated one from the Alexandria database"}, "values": {"electron_mass_mₑ": 0.85, "electron_masses_by_direction_mₑ": {"at 15° from [110]": 0.7, "at 12° from [1−1−1]": 0.76, "at 20° from [101]": 1.3}, "electron_density_of_states_mass_mₑ": 1.8, "effective_density_of_conduction_states_at_300_K_per_cm3": 5.9e+19, "conduction_bottom_at": "near k = (0.31, 0.14, −0.7)", "distance_to_the_next_conduction_band_eV": 0.47, "hole_mass_mₑ": 0.81, "hole_masses_by_direction_mₑ": {"at 14° from b": 0.5, "at 15° from the normal to the ab plane": 0.96, "at 17° from a": 1.6}, "hole_density_of_states_mass_mₑ": 1.3, "effective_density_of_valence_states_at_300_K_per_cm3": 3.7e+19, "valence_top_at": "near k = (−0.38, 0.43, 0.38)", "distance_to_the_next_valence_band_eV": 0.24}, "ground_state": {"method": "r²SCAN+rVV10", "program": "dft", "energy_above_hull_meV_per_atom": 44, "magnetic_order": "none"}, "run_times": {"this_property": ["r²SCAN+rVV10 single point with band energies, 5 runs (8 atoms, 4×4×4 k-mesh): from 7 s (bands at 268 k-points) to 23 s (bands at 293 k-points) on 16 vCPUs (Intel Xeon), summing to 70 s.", "r²SCAN+rVV10 single point with band energies (8 atoms, 4×4×4 k-mesh, bands at 2 k-points): 15 s on 4 vCPUs (Intel Xeon).", "BoltzTraP2, band interpolation and Boltzmann transport (8 atoms, 3 bands, 693 irreducible k-points): 13 s on 4 vCPUs (AMD EPYC).", "Together these used 21 vCPU-minutes."]}}